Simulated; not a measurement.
{"formula": "AgCdInS3", "space_group": "Cm", "property": "core-level shift in X-ray photoemission", "of": {"line": "S 2p", "reference": "2H-TaS₂, in space group 194"}, "method": {"name": "r²SCAN without spin–orbit coupling, with a core electron taken out of one atom in a supercell of 36 atoms, and the valence electrons relaxed (ΔSCF). Our own script subtracts the reference crystal's result", "program": "VASP 6.6.1, with our DFT code and pydefect 0.10.1 for a charged supercell's images", "known_error": "In our tests on 31 lines of mostly covalent crystals with a gap and no oxygen or halogen, it missed the measured shifts by 0.3 eV on average, usually too high, and by about 0.9 in diamond, AlN and ZnS, while in ionic oxides most shifts were about 1 eV too high."}, "notes": ["The hole leaves the supercell charged. The screening part includes a correction of +0.33 eV for its periodic images, with the electrons' permittivity of 6.3 to 6.4 that our DFT code gives in r²SCAN.", "Counted from the valence band's top, as the known error's measurements of such crystals are too, a shift tells as much of that top as of the atom's charge. Counted from the Fermi level, as most spectra are, the line would lie higher by up to that top's real distance from the conduction band. The top is r²SCAN's, whose error differs between kinds of state, so a small shift between two crystals with unlike tops may be the functional's.", "The sites of S are numbered as the structure lists them, and a value without a site is the mean over its atoms.", "A positive shift is a higher binding energy than the reference's. The initial-state part is from the level's depth in the ground state, and the screening part is positive where the hole is screened less well than in the reference. Satellites, vibrations and surfaces are left out.", "The level's depth is from the crystal's own cell, and the screening part from two runs of the supercell with the same settings, with the hole and without. There the hole's atom is a species of its own, and the others may have softer PAW files.", "The reference was calculated at its measured structure.", "The remaining notes are on the crystal's structure and ground state.", "r²SCAN+rVV10 puts Cu's and Ag's filled d levels too high, so such a compound's gap is typically 0.6 to 1.1 eV too narrow, and can close."], "structure": {"cell": {"a": 13.647, "b": 4.076, "c": 5.87, "beta": 115.59}, "sites": [["Ag", "2a", 0, 0, 0], ["Cd", "2a", 0.3358, 0, 0.3373], ["In", "2a", 0.6627, 0, 0.6511], ["S", "2a", 0.167, 0, 0.9073], ["S", "2a", 0.5004, 0, 0.2547], ["S", "2a", 0.829, 0, 0.5848]], "relaxed_in": "r²SCAN+rVV10", "starting_structure": "a calculated one, made by putting other elements into a structure from the Materials Project or the Crystallography Open Database and relaxing it with the learned potential PET-OMat"}, "values": {"binding_energy_from_the_valence_band_top_eV": 161.47, "binding_energy_shift_eV": 0.66, "initial_state_part_eV": 0.18, "screening_part_eV": 0.48, "binding_energy_from_the_valence_band_top_by_site_eV": {"S1": 161.72, "S2": 161.23, "S3": 161.46}, "binding_energy_shift_by_site_eV": {"S1": 0.91, "S2": 0.42, "S3": 0.65}, "initial_state_part_by_site_eV": {"S1": 0.45, "S2": -0.07, "S3": 0.15}, "screening_part_by_site_eV": {"S1": 0.46, "S2": 0.49, "S3": 0.49}, "counted_from": "the valence band's top", "reference_counted_from": "the Fermi level"}, "ground_state": {"method": "r²SCAN+rVV10", "program": "our DFT code", "energy_above_hull_meV_per_atom": 20, "magnetic_order": "none"}, "run_times": {"this_property": ["Our DFT code, r²SCAN DFPT permittivity and Born charges with their ground state (6 atoms, 243 k-points, further k-points of its own for the field's response): 45 s on 16 vCPUs (AMD EPYC).", "pydefect, image-charge correction: 2 s on 4 vCPUs (AMD EPYC).", "Its runs, timed or not, include those on its reference."]}}